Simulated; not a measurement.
{"formula": "LuTaO4", "space_group": "P2/c", "property": "a calculation that gave no result", "of": {"calculation": "a search for hops in a learned potential", "settings": {"ion": "Lu", "by": "interstitial"}}, "method": {"name": "a search for hops in a learned potential, for the crystal as relaxed in r²SCAN", "program": "UPET 0.3.1, and the DFT code"}, "notes": ["The remaining notes are on the crystal's structure and ground state.", "In a wide-gap oxide of Ti, V, Nb, Ta, Mo or W, the gap in r²SCAN is typically 0 to 15% below the measured edge of absorption, by our tests.", "With spin–orbit coupling a gap in r²SCAN is usually too narrow, so it needn't be nearer the real one than the gap without."], "structure": {"cell": {"a": 5.054, "b": 5.426, "c": 5.232, "beta": 96.04}, "sites": [["Lu", "2e", 0, 0.231, 0.25], ["Ta", "2f", 0.5, 0.6968, 0.25], ["O", "4g", 0.2476, 0.0832, 0.595], ["O", "4g", 0.2669, 0.4328, -0.001]], "relaxed_in": "r²SCAN", "starting_structure": "a calculated one from the Materials Project"}, "ground_state": {"method": "r²SCAN", "program": "dft", "energy_above_hull_meV_per_atom": 0, "magnetic_order": "none"}, "notes_on_the_results": {"notes": ["No barrier is given for interstitial Lu, since the search in the learned potential failed to reach the saddle of a hop that may decide the barrier, and a second search, in PET-OMat, gave no sound path either. So DFT had no sound path to calculate. The search ran in the learned potential PET-MAD, in a supercell of 48 atoms that repeats every 8.8 Å, with the crystal's lattice held. The interstitial and its saddles were then relaxed again in a cell of 288 atoms (15.3 Å), whose energies are given. The potential has no notion of charge. The interstitial can rest in several forms. Form A is at (0.50, 0.13, 0.25), with 6 O at 2.08 to 2.24 Å and 3 Ta at 2.65 to 2.95 Å. Form B, which is 0.81 eV higher, is at (0.00, 0.64, 0.25), with 6 O at 2.12 to 2.23 Å and 2 Ta at 2.76 Å. Energies are counted from the interstitial's lowest form. The interstitial's lowest hops are one from form B to form B, in which 2 atoms move together, by 3.19 and 2.23 Å, with its saddle at 1.07 eV (1.35 in the smaller cell); one from form A to form A, in which 2 atoms move together, by 2.59 and 2.59 Å, at 1.56 eV (2.58 in the smaller cell); one from form B to form B, in which 2 atoms move together, by 2.70 and 2.70 Å, at 2.32 eV in the smaller cell; one from form A to form B, in which 2 atoms move together, by 2.59 and 2.23 Å, at 2.41 eV in the smaller cell; one from form B to form B, in which 2 atoms move together, by 2.70 and 2.23 Å, at 3.76 eV (1.42 in the smaller cell). A saddle that is given only for the smaller cell couldn't be followed into the larger. Of 21 candidate hops, 5 were followed to a saddle. As the potential relaxes them, without DFT, the hops that it followed to a saddle cross the crystal along b at 1.07 eV, which fails a check and may be far off. That figure doesn't count as a value. Halfway along, and roughly relaxed by the potential in the smaller cell, one hop whose saddle wasn't reached lies at 2.48 eV. The search broke down there, so that is no result. Its band had its highest image at 1.42 eV when given up, which is no result either. The search was then repeated with PET-OMat as the potential. As the potential relaxes them, without DFT, the hops that it followed to a saddle cross the crystal along c at 0.96 eV, which fails a check and may be far off. That figure doesn't count as a value. Halfway along, and roughly relaxed by the potential in the smaller cell, one hop whose saddle wasn't reached lies at 0.10 eV (though its saddle is probably over 0.37). The search broke down there, so that is no result. Its band had its highest image at 89.59 eV when given up, which is no result either. Every barrier, place, length and energy here, but the perfect crystal's, comes from structures that the learned potential relaxed and DFT didn't. Fixed settings of the search for hops, unless a run says otherwise: BFGS relaxes the defect's forms to 0.015 eV/Å or for 150 steps, whichever comes first. A band starts with 5 to 9 images between its ends, and has springs of 1 eV/Å² and the improved tangent. FIRE moves it to 0.3 eV/Å or for 25 steps, and then, with its top image climbing and looser limits for the others, to 0.04 eV/Å or for 80 steps. A band that passes a resting place is split there. A top image that hasn't settled is then moved on its own, by BFGS. A hop is given up if its ends relax to other places, if over 0.12 eV/Å is left on its top image, or if an atom jumps over 2.2 Å between images. In a larger cell BFGS relaxes each form and saddle to 0.01 eV/Å or for 110 steps, with a saddle kept from moving along its band. Any band still running 120 minutes into the search is stopped, and so is any relaxation at 180 minutes. Within one search, any second potential only recalculates the energies, with no atom moved, and its figures aren't given here.", "In hindsight, the atoms don't move in step in the hops whose moves are 2.59 and 2.23 Å; and 2.70 and 2.23 Å, though they're said to move together. At the top of each path, at least one of them has under a third of the fastest one's pace, for the length of its move."]}, "run_times": {"this_calculation": ["The learned potential PET-MAD, relaxations and nudged elastic bands for an interstitial's hops (49 atoms, at least 5 paths, minima and saddles relaxed again with 289 atoms): 91 min on 16 vCPUs (AMD EPYC).", "The learned potential PET-OMat, relaxations and nudged elastic bands for an interstitial's hops (49 atoms, at least 7 paths, minima and saddles relaxed again with 289 atoms): 76 min on 16 vCPUs (AMD EPYC).", "Together these used 45 vCPU-hours."]}}